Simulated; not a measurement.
{"formula": "TaIrTe4", "space_group": "Pmn2_1", "property": "electric field gradients and quadrupole couplings", "method": {"name": "r²SCAN+rVV10", "program": "dft", "known_error": "These runs use's own PAW data, which differ from the ground state's."}, "notes": ["The gradients are for atoms at rest. Vzz is the tensor's principal value of largest size. A coupling is the size of eQVzz/h, for the isotope's tabulated quadrupole moment Q (Stone, IAEA, INDC(NDS)-0833, 2021). A site's number counts its element's sites in the structure's order.", "Spin–orbit coupling is left out, which can move the gradients at and beside Ir, Ta and Te. In our tests it moved some heavy elements' by next to nothing, and Bi's in Bi₂Se₃ by over half."], "caution": "The crystal's structure or ground state is in some doubt; see the notes after the results.", "values": {"sites": {"Ir1": {"Vzz_1e21_V_per_m2": 10.2, "asymmetry": 0.14, "Vzz_axis": "at 68° to its shortest bond (to Te)", "isotope": "191Ir", "quadrupole_coupling_size_MHz": 201, "highest_NQR_line_MHz": 101}, "Ir2": {"Vzz_1e21_V_per_m2": 12.2, "asymmetry": 0.21, "Vzz_axis": "at 70° to its shortest bond (to Te)", "isotope": "191Ir", "quadrupole_coupling_size_MHz": 241, "highest_NQR_line_MHz": 122}, "Ta1": {"Vzz_1e21_V_per_m2": -17.7, "asymmetry": 0.61, "isotope": "181Ta", "quadrupole_coupling_size_MHz": 1360, "highest_NQR_line_MHz": 280}, "Ta2": {"Vzz_1e21_V_per_m2": -18.2, "asymmetry": 0.67, "isotope": "181Ta", "quadrupole_coupling_size_MHz": 1395, "highest_NQR_line_MHz": 285}, "Te1": {"Vzz_1e21_V_per_m2": -18.7, "asymmetry": 0.38}, "Te2": {"Vzz_1e21_V_per_m2": 30.1, "asymmetry": 0.43}, "Te3": {"Vzz_1e21_V_per_m2": -13.9, "asymmetry": 0.64}, "Te4": {"Vzz_1e21_V_per_m2": 30.0, "asymmetry": 0.37}, "Te5": {"Vzz_1e21_V_per_m2": -15.9, "asymmetry": 0.55}, "Te6": {"Vzz_1e21_V_per_m2": -34.3, "asymmetry": 0.29}, "Te7": {"Vzz_1e21_V_per_m2": -19.0, "asymmetry": 0.44}, "Te8": {"Vzz_1e21_V_per_m2": -33.8, "asymmetry": 0.29}}}, "structure": {"cell": {"a": 3.805, "b": 12.533, "c": 13.454}, "sites": [["Ir", "2a", 0, 0.0349, 0], ["Ir", "2a", 0, 0.2537, 0.4928], ["Ta", "2a", 0, 0.5543, 0.0045], ["Ta", "2a", 0, 0.7699, 0.4914], ["Te", "2a", 0, 0.0644, 0.398], ["Te", "2a", 0, 0.1773, 0.8506], ["Te", "2a", 0, 0.3489, 0.1055], ["Te", "2a", 0, 0.3936, 0.6454], ["Te", "2a", 0, 0.5649, 0.3923], ["Te", "2a", 0, 0.694, 0.857], ["Te", "2a", 0, 0.8459, 0.0943], ["Te", "2a", 0, 0.9134, 0.6358]], "relaxed_in": "r²SCAN+rVV10", "starting_structure": "a calculated one from the Materials Project"}, "ground_state": {"method": "r²SCAN+rVV10", "program": "dft", "energy_above_hull_meV_per_atom": 0, "magnetic_order": "none"}, "notes_on_the_results": {"notes": ["By Löwdin's projections in the DFT code, Ir1's d orbitals hold 8.06 electrons, and dxy + dx²−y² − (dxz + dyz)/2 − dz² is +0.07, with z along the axis of Vzz; Ir2's d orbitals hold 8.06 electrons, and dxy + dx²−y² − (dxz + dyz)/2 − dz² is +0.08, with z along the axis of Vzz. These counts move charge from anions to cations, so they compare only between sites with like neighbours, and to about 0.03 electron. A positive imbalance makes Vzz more positive, but uneven p orbitals, which aren't counted, often outweigh it.", "The gradient at Ir1 and Ir2 is less sure than the known error says.", "At Ta1, Ta2, Te1, Te2, Te3, Te4, Te5, Te6, Te7 and Te8, a coarser mesh of k-points may change the gradient by up to a quarter, or by 0.04 × 10²¹ V/m² where it is small.", "The remaining notes are on the crystal's structure and ground state.", "The ground state's bands, in r²SCAN+rVV10, touch or overlap only slightly, and that functional can close a real gap."]}, "run_times": {"this_property": ["r²SCAN+rVV10 single point with electric field gradients (24 atoms, 312 k-points): 86 s on 16 vCPUs (Intel Xeon).", "r²SCAN+rVV10 single point with electric field gradients on a coarser k-mesh as a check (24 atoms, 144 k-points): 7.4 min on 4 vCPUs (Intel Xeon).", "r²SCAN+rVV10 single point (24 atoms, 144 k-points): 1.9 min on 16 vCPUs (AMD EPYC).", "Together these used 84 vCPU-minutes."]}}